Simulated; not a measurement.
{"formula": "Ba2AuIn7", "space_group": "P-4m2", "property": "optical response and colour of a metal", "method": {"name": "r²SCAN", "program": "dft", "known_error": "In our tests on 21 metals, its reflectance near 633 nm missed the measured one by 4 percentage points in the median, but by 19 to 28 in copper, TiN and AuAl₂, and in an earlier test by 38 in VN."}, "notes": ["The spectrum is that of independent particles, without local fields or spin–orbit coupling. The free electrons' damping isn't calculated, but taken as 0.1 eV. The transitions between bands are smeared by 0.1 eV, and their lifetimes, which would smooth peaks and dips, are left out.", "A reflectance is a flat surface's at normal incidence, and the colour is that of its mirror reflection in daylight. They and ε are means over polarisations. The film is free-standing and has that mean ε, and the sunlight is AM1.5G. The sphere is far smaller than the wavelength, and a value for a range is a mean over photon energy.", "The lowest plasmon is taken as the first energy at which ε₁ rises through zero with an ε₂ under 2, or under 5 if that zero is sharp. The strongest peak of energy loss can lie far higher. Over 8 eV ε₁ often grazes zero, so the plasmon can be many eV wide, and another zero could have counted. Its energy hasn't been tested against measurement."], "structure": {"cell": {"a": 4.935, "c": 11.973}, "sites": [["Ba", "2g", 0, 0.5, 0.2415], ["Au", "1a", 0, 0, 0], ["In", "1b", 0.5, 0.5, 0], ["In", "1c", 0.5, 0.5, 0.5], ["In", "1d", 0, 0, 0.5], ["In", "2g", 0, 0.5, 0.6386], ["In", "2g", 0, 0.5, 0.8774]], "relaxed_in": "r²SCAN", "starting_structure": "a calculated one from the Alexandria database"}, "values": {"unscreened_plasma_energy_of_free_electrons_eV": 4.32, "least_unscreened_plasma_energy_over_polarisations_eV": 2.96, "polarisation_of_plasmon_and_onset": "across c", "lowest_plasmon_eV": 10.4, "interband_onset_eV": null, "reflectance_percent": {"450 nm": 60, "550 nm": 58, "633 nm": 59, "650 nm": 60}, "permittivity_at_633_nm": {"ε1": -4.4, "ε2": 22}, "interband_ε2": {"0.5 eV": 58, "0.75 eV": 26, "1 eV": 20, "1.25 eV": 22, "1.5 eV": 28, "2 eV": 21, "3 eV": 13, "5 eV": 4.5}, "plasmonic_quality_−ε1/ε2_at_633_nm": 0.2, "colour_CIELAB": {"L*": 81, "a*": 1, "b*": -2, "C*": 2}, "sunlight_absorbed_by_an_opaque_piece_percent": 38, "daylight_through_a_10_nm_film_percent": 21, "width_of_hyperbolic_range_eV": 0.0, "absorption_of_a_small_sphere_in_water_um2_per_um3": {"400 to 700 nm": 14, "700 to 1350 nm": 5.5}, "mean_interband_ε2_from_800_to_2500_nm": 27}, "ground_state": {"method": "r²SCAN", "program": "dft", "energy_above_hull_meV_per_atom": 35, "magnetic_order": "none"}, "notes_on_the_results": {"notes": ["The free electrons' plasma energy is 4.32 eV (4.9 across c and 3.0 along c). The plasmon is given for light polarised across c, where the crystal conducts best. That polarisation's ε₁ first rises through zero at 1.24 eV, but with an ε₂ of 23 that is too damped to count as a plasmon. The lowest zero that is sharp, or has little loss, is the plasmon at 10.40 eV.", "Up to 8 eV, the mean ε₂ of the transitions between bands has a local peak of 29 at 1.6 eV. For light polarised across c, the ε₂ of the transitions between bands is already over 1 at 0.3 eV, the lowest energy that is looked at, so no onset is given. A clear window, in which it stays under 1 just above the plasmon, is looked for only where the plasmon lies under 5 eV.", "At 633 nm, depending on the polarisation, it reflects 61% across c and 56% along c, a contrast of 5 points.", "The absorption of a small sphere of it in water has no strong, clear peak between 0.5 and 5 eV, but rises to 114 μm² per μm³ by 5 eV. The sphere's plasmon needs ε₁ near −3.5 and a small ε₂.", "From 1.55 eV to 1.88 eV, ε₁ is negative for one polarisation and positive for another, and that is the widest of several such stretches. But to count as hyperbolic it has to be larger in size than ε₂ in both, and no such range is 0.05 eV wide. Within that stretch it comes nearest at 1.60 eV, where ε is −3.0 + 32i across c and 2.2 + 24i along c.", "The remaining notes are on the crystal's structure and ground state.", "Another structure of this formula, one built by analogy with a form of Ca₂AuGa₇, in space group P4mm, lies 34 meV per atom below the crystal."]}, "run_times": {"this_property": ["r²SCAN single point with independent-particle optics (10 atoms, 196 k-points, 98-point k-mesh for the optics, 155 bands, k·p interpolation between the k-points): 2.1 min on 4 vCPUs (AMD EPYC)."]}}